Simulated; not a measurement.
{"formula": "Th3NbN6", "space_group": "Cmc2_1", "property": "relaxed structure and formation energy", "method": {"name": "r²SCAN", "program": "our DFT code", "known_error": "On compounds other than oxides and halides in our tests, it missed measured formation enthalpies by 0.06 eV per atom and volumes by 1.6% on average. Its competing phases and elements may have used any of our builds. Put on one zero, their energies agreed within 0.13 meV per atom in nine of ten, but about one magnetic run in fifty ended in another state."}, "notes": ["A learned potential took the relaxation's first steps, and DFT finished it. No distortion of lower symmetry was looked for, except any that an order of spins or orbitals brings, so the crystal may be unstable against one.", "The values with spin–orbit coupling rest on a further run, with no atom moved and the spins started along c. All the others leave it out. In our tests on ThN and ThTe, the coupling raised the formation energy by 0.01 eV per atom in our DFT code, but by 0.06 and 0.03 in VASP.", "The hull is built from a list of measured and predicted phases of these elements, in the same method. Most of those were relaxed by a learned potential and then loosely by DFT, which in a few left the potential's cell as it was.", "In our tests the cohesive energies of 22 transition metals missed by 0.4 eV per atom on average, and a compound carries its elements' errors in proportion.", "In our tests the cohesive energies of Th to Cm missed by up to 1 eV per atom.", "The states at the Fermi level are averaged over about 0.1 eV.", "A label such as Th1 counts that element's sites, in the structure's order.", "The formation energy is relative to fcc Th, bcc Nb and N₂ molecules.", "Our list of phases has no other structure of this formula, so none was compared.", "Thorium has no stable isotope, so this crystal is radioactive."], "caution": "Some of these results are doubtful; see the notes after them.", "structure": {"cell": {"a": 9.457, "b": 11.886, "c": 5.766}, "sites": [["Th", "4a", 0, 0.1053, 0], ["Th", "8b", 0.1953, 0.3932, 0.0318], ["Nb", "4a", 0, 0.3063, 0.5677], ["N", "4a", 0, 0.2873, 0.2196], ["N", "4a", 0, 0.4524, 0.7092], ["N", "8b", 0.1527, 0.2379, 0.7366], ["N", "8b", 0.1587, 0.01, 0.2723]], "relaxed_in": "r²SCAN", "before_relaxation": {"source": "a calculated one from the Alexandria database", "space_group": "Cmc2_1", "cell": {"a": 9.479, "b": 11.892, "c": 5.789}, "sites": [["Th", "4a", 0, 0.1046, 0], ["Th", "8b", 0.1957, 0.3933, 0.0323], ["Nb", "4a", 0, 0.3065, 0.5671], ["N", "4a", 0, 0.2866, 0.2172], ["N", "4a", 0, 0.4545, 0.709], ["N", "8b", 0.1537, 0.2378, 0.7387], ["N", "8b", 0.1585, 0.0095, 0.2728]]}}, "values": {"formation_energy_eV_per_atom": -1.59, "energy_above_hull_meV_per_atom": 69, "cohesive_energy_eV_per_atom": 6.89, "band_gap_eV": 0.0, "states_at_fermi_level_per_eV_per_atom": 0.46, "unenhanced_sommerfeld_coefficient_mJ_per_K2_per_mol_of_atoms": 1.08, "density_g_per_cm3": 8.95, "volume_Å3_per_atom": 16.2, "magnetic_order": "ferromagnetic", "kind_of_order_is_decided_in_this_method": true, "net_moment_μB_per_formula_unit": 0.97, "formation_energy_with_spin_orbit_eV_per_atom": -1.595, "band_gap_with_spin_orbit_eV": 0.0, "states_at_fermi_level_with_spin_orbit_per_eV_per_atom": 0.54, "dimensions_of_bonding": 3, "is_polar": true, "nearest_neighbours_Å": {"Nb–N": 1.92, "Th–N": 2.34}, "neighbours": {"Th1": "7 N at 2.42 to 2.62 Å, 1 Nb at 3.45 Å and 8 Th at 3.82 to 3.95 Å", "Th2": "7 N at 2.34 to 2.80 Å, 3 Nb (1 at 3.41, 1 at 3.74 and 1 at 3.75 Å) and 6 Th at 3.69 to 3.95 Å", "Nb": "4 N (3 at 1.92 and 1 at 2.02 Å) and 7 Th at 3.41 to 3.75 Å [NbN₄ tetrahedron, angles 97 to 122°]", "N1 and N3": "1 Nb at 1.92 to 2.02 Å and 3 Th at 2.43 to 2.62 Å", "N2": "1 Nb at 1.92 Å and 4 Th (2 at 2.71 and 2 at 2.80 Å)", "N4": "4 Th at 2.34 to 2.45 Å"}, "lowest_mixture_of_other_formulas": [{"formula": "ThNbN3", "space_group": "Pmn2_1", "share_of_atoms": 0.5, "formation_energy_eV_per_atom": -1.598, "structure_is_by_analogy": true}, {"formula": "Th3N4", "space_group": "R-3m", "share_of_atoms": 0.467, "formation_energy_eV_per_atom": -1.84, "structure_is_from": "the Materials Project"}, {"formula": "N2", "space_group": "Pa-3", "share_of_atoms": 0.033, "formation_energy_eV_per_atom": -0.016, "structure_is_from": "the Materials Project"}], "energy_above_that_mixture_meV_per_atom": 69}, "notes_on_the_results": {"notes": ["Through its 7 N, Th1 shares edges with 8 Th and 1 Nb, and corners with 2 Th and 1 Nb. Through its 7 N, Th2 shares a face with 1 Th, edges with 5 Th and 1 Nb, and corners with 5 Th and 3 Nb. Through its 4 N, Nb shares edges with 3 Th, and corners with 7 Th.", "DFT often gives a metal weak moments that the real one lacks, so this one's may not be real."]}, "run_times": {"relaxation_and_ground_state": ["The learned potential PET-MAD, first guess at the structure, which DFT may not use (20 atoms): 11 s on 4 vCPUs (Intel Xeon).", "Our DFT code, r²SCAN single point, 2 runs (20 atoms): 40 s (90 k-points, light settings) and 57 s (32 k-points, spin-polarised) on 4 vCPUs (Intel Xeon).", "Our DFT code, r²SCAN single point, 20 runs (spin-polarised): from 16 s (20 atoms, 96 k-points, light settings) to 2.7 min (40 atoms, 64 k-points, light settings) on 16 vCPUs (Intel Xeon), summing to 24 min.", "Our DFT code, r²SCAN relaxation, 2 runs (spin-polarised): 60 s (20 atoms, 120 k-points, 7 steps) and 3.6 min (40 atoms, 144 k-points, 6 steps) on 16 vCPUs (Intel Xeon).", "Our DFT code, r²SCAN single point with band energies, 2 runs (20 atoms, 288 k-points, spin-polarised): 74 s (bands at 25 k-points) and 1.7 min (bands at 150 k-points) on 16 vCPUs (Intel Xeon).", "Our DFT code, r²SCAN single point with density of states (20 atoms, 54 k-points, 432-point k-mesh for the density of states, spin-polarised): 50 s on 16 vCPUs (Intel Xeon).", "Our DFT code, r²SCAN+SOC single point with density of states (20 atoms, 54 k-points, 432-point k-mesh for the density of states): 2.0 min on 16 vCPUs (Intel Xeon).", "Together these used 9.3 vCPU-hours."]}}